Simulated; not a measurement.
{"formula": "HfZrSe6", "space_group": "Pm", "property": "refractive index and optical absorption", "method": {"name": "r²SCAN+rVV10 by independent particles, moved to HSE06's gap, without excitons, local fields, phonons or spin–orbit coupling", "program": "dft", "known_error": "In our tests on 54 crystals with direct gaps over 1.2 eV, it missed the refractive index measured below the gap by 3% on average, while Abbe numbers were about a quarter too high, and absorption near the edge was often only half the measured."}, "notes": ["Local fields would lower the index and the absorption most for light polarised perpendicular to its layers. In our tests on four layered semiconductors, that index less the one within the layers was 0.2 to 0.6 too high, so a large birefringence may be half the real one, and a small one many times too small or of the wrong sign.", "Coordinates of k are in the reciprocal axes of the conventional cell."], "caution": "Some of these results are doubtful; see the notes after them.", "structure": {"cell": {"a": 5.421, "b": 3.744, "c": 9.48, "beta": 97.62}, "sites": [["Hf", "1a", 0, 0, 0], ["Zr", "1b", 0.4282, 0.5, 0.687], ["Se", "1a", 0.1682, 0, 0.5161], ["Se", "1a", 0.4775, 0, 0.8987], ["Se", "1a", 0.6003, 0, 0.5107], ["Se", "1b", 0.26, 0.5, 0.1687], ["Se", "1b", 0.8263, 0.5, 0.174], ["Se", "1b", 0.9518, 0.5, 0.7913]], "relaxed_in": "r²SCAN+rVV10", "starting_structure": "a calculated one from the Open Quantum Materials Database"}, "values": {"refractive_index_at_long_wavelengths": 3.09, "electronic_permittivity": 9.56, "refractive_index_at_589_nm": 3.76, "refractive_index_at_589_nm_by_polarisation": {"perpendicular to the ab plane": 3.12, "along b": 3.99, "along a": 4.1}, "birefringence_at_long_wavelengths": 0.671, "birefringence_at_589_nm": 0.979, "abbe_number": null, "onset_of_direct_absorption_at_1_per_μm_eV": 1.6, "onset_above_band_gap_eV": 0.6, "onset_of_direct_absorption_at_10_per_μm_eV": 2.15, "direct_absorption_at_589_nm_per_μm": 8.4, "efficiency_of_an_ideal_solar_cell_0.5_μm_thick_by_direct_absorption_percent": 16.6}, "ground_state": {"method": "r²SCAN+rVV10", "program": "dft", "energy_above_hull_meV_per_atom": 0, "magnetic_order": "none"}, "notes_on_the_results": {"notes": ["Every transition is moved up by 0.48 eV, which makes the least direct gap 1.32 eV, as in HSE06. The band gap in HSE06 is 0.99 eV, and without phonons nothing is absorbed between the two.", "The transition across r²SCAN+rVV10's least direct gap, at the zone-boundary point k = (0.5, 0, 0), is forbidden or nearly so: its Kane energy 2|p|²/m is under 0.01 eV. The first transition at that point whose mean Kane energy is 1 eV or more lies 1.99 eV higher.", "Some polarisation reaches 1 per μm at 1.58 eV, and at 1.86 eV all of them do, a spread of 0.29 eV. The first polarisation lies along a and the last perpendicular to the ab plane, 89° apart.", "Up to 8 eV, the mean ε₂, smoothed, has a peak of 15 at 4.7 eV.", "Light of 589 nm lies above the direct gap, so the index there is the real part of a complex one, which we haven't tested and which can change fast with the wavelength. The mean index doesn't rise from 656 nm to 486, where it is 3.57 and 3.46, so it has no Abbe number.", "Sunlight (AM1.5G) offers 48.5 mA/cm² above the band gap of 0.99 eV, of which a film 500 nm thick on a mirror, with no reflection at its front, absorbs 26.2 by direct transitions. With only the radiative loss of a perfect absorber with that gap, a film's efficiency would be 16.6%. With so indirect a gap a real film also absorbs with a phonon's help, as silicon does, and could be far more efficient.", "Spin–orbit coupling, which is left out, narrows the least direct gap by 0.06 eV, and may move the onsets by as much.", "The onsets share the error of HSE06's gap. In our tests on 27 semiconductors to which it gave under 1 eV, HSE06 missed the measured gap by 0.2 eV on average.", "The remaining notes are on the crystal's structure and ground state.", "At its size, the gap in r²SCAN+rVV10 is typically 20 to 40% too narrow, by our tests, and can be under half the real one."]}, "run_times": {"this_property": ["HSE06 single point with band energies (8 atoms, 80 k-points, bands at 6 k-points): 55 s on 16 vCPUs (AMD EPYC).", "r²SCAN+rVV10 single point with independent-particle optics, 2 runs (8 atoms, 168 k-points): 50 s (1 k-point for the optics, 23 empty bands) and 21 min (46 empty bands) on 4 vCPUs (AMD EPYC).", "Together these used 1.7 vCPU-hours."]}}